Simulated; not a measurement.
{"formula": "Co3RhGa4", "space_group": "Pmmm", "property": "a calculation that gave no result", "of": {"calculation": "magnetocrystalline anisotropy", "settings": {"functional": "r2SCAN", "self-consistent": false}}, "method": {"name": "magnetocrystalline anisotropy, for the crystal as relaxed in r²SCAN", "program": "dft"}, "notes": ["The remaining notes are on the crystal's structure and ground state.", "r²SCAN puts the magnetic metals Cr, Fe and Co too low in energy beside many of their compounds, so one that has been made can seem unstable, most of all where that element is among its competing phases.", "r²SCAN can give a metal moments that are too large, or that the real one lacks, and can choose the wrong order."], "caution": "The crystal's structure or ground state is in some doubt; see the notes after the results.", "structure": {"cell": {"a": 2.922, "b": 4.093, "c": 8.169}, "sites": [["Co", "1a", 0, 0, 0], ["Co", "2r", 0, 0.5, 0.2466], ["Rh", "1c", 0, 0, 0.5], ["Ga", "1f", 0.5, 0.5, 0], ["Ga", "1h", 0.5, 0.5, 0.5], ["Ga", "2s", 0.5, 0, 0.2398]], "relaxed_in": "r²SCAN", "starting_structure": "a calculated one from the Alexandria database"}, "ground_state": {"method": "r²SCAN", "program": "dft", "energy_above_hull_meV_per_atom": 15, "magnetic_order": "antiferromagnetic"}, "notes_on_the_results": {"notes": ["The anisotropy is not settled, since the spins' response to spin–orbit coupling comes out unstable. An unstable response may be the method's fault, or the calculated collinear order may be no minimum.", "The remaining notes are on the crystal's structure and ground state.", "In its magnetic order, a distortion strains the crystal by up to 1.2% and shifts atoms by up to 0.02 Å, which is averaged out in the structure that is given."]}, "run_times": {"this_calculation": ["r²SCAN single point with force-theorem magnetic anisotropy, stopped by an error, 3 runs (16 atoms, 240 k-points, spin-polarised): 94 s to 3.1 min each on 16 vCPUs (AMD EPYC), summing to 6.5 min."]}}